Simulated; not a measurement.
{"formula": "FeNiSn4", "space_group": "P4/mcc", "property": "magnetocrystalline anisotropy and orbital moments", "method": {"name": "r²SCAN with spin–orbit coupling, in the projected form, by second variation, summed by tetrahedra", "program": "dft", "known_error": "On 20 ferromagnetic metals in our tests, given their measured structures and orders, it had the measured easy direction for 16 and the anisotropy constant within a factor of two for 10, but another order can reverse its sign. r²SCAN has no unique form for spins that can tilt. On 60 random magnets with small cells, in the DFT code but with smearing, older PAW data and coarser k-meshes, the spin–orbit part in its multicollinear form, which we trust less, differed from the projected form's by a median of 21%, and had the other sign for 6. In the projected form, second variation came within 10% of self-consistent runs for 56 of the 58 of those that had both."}, "notes": ["The anisotropy is for 0 K, and includes the dipolar energy. We haven't tested the orbital moments against measurements.", "The remaining notes are on the crystal's structure and ground state.", "r²SCAN puts the magnetic metals Cr, Fe and Co too low in energy beside many of their compounds, so one that has been made can seem unstable, most of all where that element is among its competing phases. r²SCAN puts grey tin, the reference for Sn, about 0.1 eV per atom too far below white tin, the metal (against the real difference in Mehl et al., arXiv:2010.07168). So a metal's formation energy can be about 0.1 eV too high for each Sn atom, as our fit to measured intermetallics also finds, with a wide scatter. That changes its energy above the hull only where elemental Sn is a competing phase.", "r²SCAN can give a metal moments that are too large, or that the real one lacks, and can choose the wrong order."], "structure": {"cell": {"a": 6.496, "c": 5.403}, "sites": [["Fe", "2a", 0, 0, 0.25], ["Ni", "2c", 0.5, 0.5, 0.25], ["Sn", "8m", 0.1664, 0.3388, 0]], "relaxed_in": "r²SCAN", "starting_structure": "a calculated one from the Alexandria database"}, "values": {"anisotropy_constant_MJ_per_m3": -0.2, "anisotropy_energy_meV_per_magnetic_atom": -0.14, "easy_plane_at_right_angles_to": "c", "direction_is_clear_of_the_k_point_error": true, "field_that_turns_it_out_of_the_plane_T": 2.3, "spin_magnetisation_T": 0.22, "orbital_moments_μB": {"spins along c": {"Fe": 0.075, "Ni": -0.005}, "spins along a": {"Fe": 0.081, "Ni": -0.003}}}, "ground_state": {"method": "r²SCAN", "program": "dft", "energy_above_hull_meV_per_atom": 123, "magnetic_order": "ferromagnetic"}, "notes_on_the_results": {"notes": ["Spin–orbit coupling is added to the collinear state by second variation. In r²SCAN the spin moments within atomic spheres are Fe 2.51, Ni 0.03, Sn −0.03 μB.", "The spins lie in the plane at right angles to c. Along c they cost 0.145 meV per magnetic atom more, so K = −0.204 MJ/m³, to within about 0.021 from the k-points and how they are summed.", "In meV per magnetic atom, the energy along a less that along c is made of −0.199 from spin–orbit coupling in second variation with smearing, +0.005 from removing the smearing and +0.048 from the dipolar fields between the atoms (without a sample's shape). Half the change in each element's spin–orbit energy is Fe −0.049, Ni −0.024, Sn −0.126. That splits what two elements cause together equally between them, and would add up to the first part if second order were exact.", "Orbital moments are means over a site's atoms, projected on orthogonalised (Löwdin) atomic orbitals, in second variation, and positive where parallel to the atom's spin.", "As a magnet it has no easy axis, and so no magnetic hardness.", "The dipolar part is summed over the spin density of the run without spin–orbit coupling. It leaves out each atom's field on itself, taking an atom to be all the points that lie nearest to it.", "In its projected form, r²SCAN sees the spin density only along the direction that is being tested, so a tilt of the spins away from that direction has no exchange field.", "The finest k-mesh has 1,792 points. The directions' energies are summed on it by tetrahedra, which have no smearing but converge more slowly with the k-mesh. The density, the spin and orbital moments and the elements' shares have a Gaussian smearing of 0.1 eV. The PAW data and the cutoff, of 561 eV, are the defaults of the DFT code."]}, "run_times": {"this_property": ["r²SCAN single point (12 atoms, 224 k-points, spin-polarised): 38 s on 4 vCPUs (Intel Xeon).", "NumPy and SciPy, dipolar sum over the spin density: 10 s on 4 vCPUs (Intel Xeon).", "r²SCAN single point with force-theorem magnetic anisotropy, continued from the converged state (12 atoms, 224 k-points, 1,792-point k-mesh for the non-self-consistent bands, spin-polarised): 5.2 min on 4 vCPUs (Intel Xeon).", "Together these used 24 vCPU-minutes."]}}